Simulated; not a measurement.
{"reaction": "Sc(NEtMe)3 + NH3 → Sc(NH2)(NEtMe)2 + HNEtMe", "what": "Exchange of NEtMe in tris(ethylmethylamido)scandium with NH3, in the gas", "ligands": {"NEtMe": "ethylmethylamido", "NH2": "amido"}, "about": "Each species is calculated as one uncharged molecule in vacuum, in its lowest form found, whatever its form in a real solid, liquid or vapour. Molecules are chosen to fill series, and some have never been made.", "series": ["Exchange of NEtMe in M(NEtMe)3 with NH3, in the gas", "Exchange of X in ScX3 with NH3, in the gas"], "method": {"program": "The DFT code, in Gaussian basis sets, with all electrons and scalar relativity (X2C).", "structures": "Shapes, conformers and spins were searched with the learned potential OrbMol-v2. The lowest few of each spin were then relaxed in PBE0-D3(BJ), which also gave the harmonic vibrations. That used x2c-TZVPPall on C and H, and the energies' basis on other atoms.", "energies": "Single points on those structures, each with a search for lower electronic states, in x2c-TZVPPall (quadruple zeta from K on) with added diffuse functions, and with no counterpoise correction. Open shells are unrestricted, and so is a singlet where that lowers it. Each species has the spin that is lowest in ωB97M-V, which is the main method. ωB97M(2) is a double hybrid.", "CCSD(T)": "On restricted Hartree–Fock orbitals, in x2c-TZVPPall, plus MP2's change on going to x2c-QZVPPall with added diffuse functions. Hf to Hg instead have cc-pwCVTZ-PP and cc-pwCVQZ-PP, with core potentials. The valence is correlated, with any shells just under it, and the rest is frozen. It isn't extrapolated to a complete basis.", "thermal_terms": "An ideal gas at 1 bar, of rigid rotors with PBE0-D3(BJ)'s unscaled harmonic vibrations. The entropy of modes under about 100 cm⁻¹ is damped by Grimme's formula. Only one conformer counts, so entropies and free energies of floppy molecules are rough. All the methods share these terms, and the spin–orbit shift.", "charges_and_bond_orders": "Intrinsic charges and spin populations come from the DFT code's own form of intrinsic atomic orbitals, and bond orders are Wiberg–Mayer indices in similar orbitals.", "spin_orbit_coupling": "Only degenerate radicals' first-order lowering is counted, from their PBE0 orbitals, or for a free atom from the DFT code's built-in PBE atom."}, "check_against_measurements": "This reaction counts as unchecked, as the check had too few cases like it. On 30 measured exchange enthalpies (nearly all the mean, per ligand, of replacing all of a centre's halides, methyls or hydrides with HF or water), ωB97M-V is off by a mean of 5 kJ/mol (11%), and passes the marks that were set beforehand.", "check_of_the_search": "Of 139 random reactions that were searched again, with 2.5 times the effort and other random starts, 0 of 263 species and 2 of 32 saddles came out over 4 kJ/mol lower. The largest fall in a barrier was 41 kJ/mol (13%). The reaction enthalpies moved by a mean of 0.1 kJ/mol (0.04%). That leaves out 1 whose repeat hadn't ended.", "products_less_reactants": {"enthalpy_at_298_K_kJ_per_mol": {"ωB97M-V": -1.0, "PBE0-D3(BJ)": 2.2, "r²SCAN-D4": 0.7, "ωB97M(2)": 2.7, "CCSD(T)": 7.8}, "agreement": "The 5 values leave its sign open, as at least one is within 4 kJ/mol of zero. They span 9 kJ/mol.", "its_parts_kJ_per_mol": {"ωB97M-V electronic energy": -3.8, "spin–orbit shift": 0.0, "PBE0-D3(BJ) zero-point energy": 5.9, "heating to 298 K": -3.1}, "PBE0-D3(BJ)_entropy_at_298_K_J_per_mol_K": 43, "ωB97M-V_Gibbs_energy_at_1_bar_kJ_per_mol": {"298 K": -14, "500 K": -24, "700 K": -35}, "D3(BJ)_dispersion's_part_of_PBE0's_value_kJ_per_mol": 15.9}, "barrier": {"path": "One step, in the reactant's spin, in which one molecule of the co-reactant binds to the centre, and passes a hydrogen to the leaving ligand's donor atom. No other mechanism was searched, and one may be faster. Any complex of the two reactants isn't calculated here. Where a Lewis acid meets a base such as NH3 or H2O, the barrier from their complex can be higher by 100 kJ/mol or more.", "search": "It's the lowest found in 48 tries with the learned potential OrbMol-v2, refined in PBE0-D3(BJ). Only the potential's own saddle, which lies close by, was followed downhill to both sides.", "check_against_measurements": "This kind of step is unchecked, as the check had no such case. A check on 9 measured activation energies (of β-hydride elimination from alkyls of B, Al and Ga, and of the decay of SiH4, Si2H6 and GeH4) missed its marks, as only 5 gave a saddle in PBE0. With ωB97M-V added for such saddles, 9 of the same cases give one, and ωB97M-V is off by a mean of 10 kJ/mol (6.3%), and most on Si2H6, whose saddle lies under its products. Its changes between like molecules are 83% off, and too few are clear for a verdict.", "notes": ["The saddle lies below the separate reactants, which first bind to each other.", "In enthalpy the saddle lies below the separate products, so parting those takes more than this barrier."], "from_the_separate_reactants_to_the_saddle_without_tunnelling": {"enthalpy_at_298_K_kJ_per_mol": {"ωB97M-V": -58.5, "PBE0-D3(BJ)": -66.5, "r²SCAN-D4": -65.8, "ωB97M(2)": -58.3, "CCSD(T)": -61.7}, "agreement": "The 5 values agree on its sign. They span 8 kJ/mol, or 14% of ωB97M-V's.", "its_parts_kJ_per_mol": {"ωB97M-V electronic energy": -52.2, "spin–orbit shift": 0.0, "PBE0-D3(BJ) zero-point energy": -2.4, "heating to 298 K": -4.0}, "PBE0-D3(BJ)_entropy_at_298_K_J_per_mol_K": -154, "ωB97M-V_Gibbs_energy_at_1_bar_kJ_per_mol": {"298 K": -13, "500 K": 19, "700 K": 50}, "D3(BJ)_dispersion's_part_of_PBE0's_value_kJ_per_mol": -14.2}, "saddle_in_PBE0-D3(BJ)": {"imaginary_wavenumber_cm⁻¹": 1272, "breaking": [{"bond": "N–H", "length_Å": 1.276, "order": 0.47}, {"bond": "Sc–N", "length_Å": 2.174, "order": 0.48}], "forming": [{"bond": "N–H", "length_Å": 1.359, "order": 0.38}, {"bond": "Sc–N", "length_Å": 2.214, "order": 0.43}], "moving_hydrogen's_intrinsic_charge_e": 0.28, "centre's_intrinsic_charge_e": 1.3, "atoms_Å": "Sc 0.000 0.000 0.000; C -2.283 -1.312 -2.259; C -2.881 -1.064 -0.890; N -1.927 -0.542 0.049; C -2.513 -0.377 1.354; H -3.036 -1.711 -2.941; H -1.884 -0.392 -2.689; H -1.463 -2.032 -2.202; H -3.309 -2.007 -0.509; H -3.740 -0.376 -0.989; H -2.863 -1.329 1.785; H -1.790 0.043 2.068; H -3.374 0.310 1.347; C -0.210 2.364 -1.971; C 0.611 1.297 -2.671; N 0.841 0.171 -1.809; C 1.559 -0.887 -2.462; H 0.306 2.740 -1.081; H -0.398 3.218 -2.623; H -1.187 1.971 -1.665; H 0.085 0.984 -3.590; H 1.564 1.737 -3.013; H 2.570 -0.581 -2.776; H 1.679 -1.748 -1.796; H 1.040 -1.247 -3.365; C 0.130 -3.390 1.672; C 0.618 -2.099 2.310; N 1.214 -1.166 1.375; C 2.572 -1.509 1.013; H -0.635 -3.172 0.923; H 0.946 -3.924 1.181; H -0.302 -4.060 2.420; H -0.232 -1.607 2.797; H 1.333 -2.333 3.114; H 3.218 -1.598 1.898; H 2.997 -0.733 0.369; H 2.646 -2.454 0.461; N 0.744 1.330 1.606; H 1.142 0.129 1.780; H 0.191 1.691 2.372; H 1.512 1.972 1.462"}}, "rates": {"method": "Transition-state theory for this one path, with no tunnelling or recrossing, for a free precursor molecule in 100 Pa of the co-reactant. It's capped where the step or its reverse would outrun the collisions of hard spheres 5 Å across. Where the two bind by over about 90 kJ/mol, most of the precursor can be held as their complex, and reacts more slowly than this. It's the forward rate alone, in the high-pressure limit, so a small molecule at a reactor's pressure can be far slower, and a surface far faster. The rates aren't checked against measurements, and an error of 10 kJ/mol changes one 8-fold at 300 °C. The methods share their entropies, whose error can be tenfold too, and isn't in the spread.", "200 °C": "In every method it's at the cap that the reactants' meeting sets, 10^7.0 per s, so the energies don't limit it.", "300 °C": "In every method it's at the cap that the reactants' meeting sets, 10^6.9 per s, so the energies don't limit it.", "400 °C": {"log10_of_the_rate_per_s": {"ωB97M-V": 6.6, "PBE0-D3(BJ)": 6.9, "r²SCAN-D4": 6.9, "ωB97M(2)": 6.5, "CCSD(T)": 6.8}, "spread_across_methods_in_powers_of_ten": 0.4, "at the cap that the reactants' meeting sets": ["PBE0-D3(BJ)", "r²SCAN-D4"], "in_ωB97M-V": {"set_by": "the saddle", "ΔH_kJ_per_mol": -56, "log10_of_the_prefactor_of_exp(−ΔH/RT)_per_s": 2.2}}}, "species": [{"species": "Sc(NEtMe)3", "name": "tris(ethylmethylamido)scandium", "formula": "C9H24N3Sc", "spin": "singlet", "starts_relaxed": {"by the learned potential": 48, "by DFT, until clearly higher": 2}, "in_PBE0-D3(BJ)": {"bonds_to_the_centre": [{"ligand": "NEtMe", "count": 3, "distances_Å": {"Sc–N": 2.017}, "bond_order": 0.86, "relaxed_force_constant_N_per_m": 235, "ligand's_intrinsic_charge_e": -0.43}], "angles_degrees": {"N–Sc–N": [118, 119, 120]}, "centre's_charge_e": {"intrinsic": 1.29, "Bader": 1.97}, "dipole_moment_D": 1.49, "highest_filled_level_eV": -5.49, "orbital_gap_eV": 4.8, "zero_point_energy_kJ_per_mol": 860.9, "entropy_at_298_K_J_per_mol_K": 596, "strongest_harmonic_infrared_bands_[cm⁻¹,km/mol]": [[1228, 112], [1257, 114], [2930, 208], [2940, 464], [2948, 416]], "atoms_Å": "Sc 0.000 0.000 0.000; C -2.063 -0.019 2.704; C -2.836 0.037 1.402; N -2.004 -0.039 0.227; C -2.829 -0.045 -0.958; H -2.740 0.086 3.554; H -1.543 -0.975 2.815; H -1.315 0.774 2.758; H -3.436 0.963 1.382; H -3.574 -0.784 1.391; H -3.480 0.842 -1.006; H -2.224 -0.041 -1.869; H -3.491 -0.925 -1.003; C 2.432 1.678 -1.646; C 1.849 0.576 -2.506; N 0.756 -0.100 -1.861; C 0.158 -1.084 -2.726; H 2.785 1.286 -0.689; H 3.269 2.166 -2.148; H 1.680 2.446 -1.436; H 1.515 1.006 -3.465; H 2.648 -0.139 -2.770; H 0.888 -1.833 -3.071; H -0.639 -1.638 -2.212; H -0.296 -0.641 -3.627; C 1.201 -1.826 1.499; C 1.627 -0.554 2.226; N 1.151 0.609 1.529; C 1.570 1.837 2.132; H 0.105 -1.943 1.474; H 1.604 -1.855 0.475; H 1.569 -2.723 1.994; H 1.250 -0.597 3.263; H 2.728 -0.556 2.303; H 1.202 1.947 3.165; H 1.198 2.694 1.564; H 2.668 1.930 2.176"}}, {"species": "NH3", "name": "ammonia", "formula": "H3N", "smiles": "N", "spin": "singlet"}, {"species": "Sc(NH2)(NEtMe)2", "name": "amidobis(ethylmethylamido)scandium", "formula": "C6H18N3Sc", "spin": "singlet", "starts_relaxed": {"by the learned potential": 44, "by DFT, until clearly higher": 3}, "in_PBE0-D3(BJ)": {"bonds_to_the_centre": [{"ligand": "NH2", "count": 1, "distances_Å": {"Sc–N": 2.004}, "bond_order": 0.93, "relaxed_force_constant_N_per_m": 252, "ligand's_intrinsic_charge_e": -0.47}, {"ligand": "NEtMe", "count": 2, "distances_Å": {"Sc–N": 1.996}, "bond_order": 0.89, "relaxed_force_constant_N_per_m": 255, "ligand's_intrinsic_charge_e": -0.43}], "angles_degrees": {"N–Sc–N": [118, 120, 123]}, "centre's_charge_e": {"intrinsic": 1.33, "Bader": 1.98}, "dipole_moment_D": 0.08, "highest_filled_level_eV": -5.73, "orbital_gap_eV": 4.7, "zero_point_energy_kJ_per_mol": 639.6, "entropy_at_298_K_J_per_mol_K": 523, "strongest_harmonic_infrared_bands_[cm⁻¹,km/mol]": [[484, 146], [591, 125], [629, 190], [1265, 115], [2955, 316]], "atoms_Å": "Sc 0.000 0.000 0.000; N 1.131 -1.616 -0.357; H 1.206 -2.458 0.198; H 1.729 -1.745 -1.163; C -2.142 1.714 3.089; C -2.355 0.768 1.913; N -1.214 -0.052 1.583; C -0.980 -1.105 2.543; H -1.315 2.398 2.885; H -3.039 2.308 3.277; H -1.908 1.169 4.005; H -3.226 0.127 2.126; H -2.633 1.360 1.034; H -0.147 -1.743 2.223; H -0.718 -0.734 3.543; H -1.858 -1.759 2.659; C 1.195 0.567 -3.084; C 0.508 1.800 -2.534; N -0.005 1.603 -1.205; C -0.621 2.806 -0.701; H 1.550 0.739 -4.101; H 2.060 0.295 -2.472; H 0.513 -0.288 -3.113; H -0.306 2.094 -3.218; H 1.221 2.642 -2.549; H 0.083 3.652 -0.680; H -1.485 3.123 -1.306; H -0.979 2.670 0.325"}}, {"species": "HNEtMe", "name": "ethylmethylamine", "formula": "C3H9N", "smiles": "CCNC", "spin": "singlet"}], "run_times": ["search over shapes, conformers and spins, with the learned potential OrbMol-v2, 4 runs (4 to 37 atoms): 11 to 328 s each on 4 vCPUs (AMD EPYC).", "PBE0-D3(BJ) relaxations and vibrations, in the DFT code, 2 runs (28 to 37 atoms): 332 to 733 s each on 16 vCPUs (AMD EPYC).", "single points in four functionals, with PBE0's charges and bond orders, in the DFT code, 3 runs (28 to 41 atoms): 100 to 299 s each on 16 vCPUs (AMD EPYC).", "PBE0-D3(BJ) relaxations and vibrations, in the DFT code, 2 runs (4 to 13 atoms): 7 to 25 s each on 4 vCPUs (AMD EPYC).", "single points in four functionals, with PBE0's charges and bond orders, in the DFT code, 2 runs (4 to 13 atoms): 15 to 39 s each on 4 vCPUs (AMD EPYC).", "CCSD(T) in a triple-zeta basis, and MP2 in a quadruple-zeta one, in the DFT code, 3 runs (28 to 41 atoms): 37 to 138 s each on one H200.", "CCSD(T) in a triple-zeta basis, and MP2 in a quadruple-zeta one, in the DFT code (4 atoms): 3 s on 4 vCPUs (AMD EPYC).", "CCSD(T) in a triple-zeta basis, and MP2 in a quadruple-zeta one, in the DFT code (13 atoms): 26 s on 8 vCPUs (AMD EPYC).", "search for the saddle point, with the learned potential OrbMol-v2 (41 atoms): 2,292 s on 4 vCPUs (AMD EPYC).", "PBE0-D3(BJ) saddle search and vibrations, in the DFT code (41 atoms): 452 s on 16 vCPUs (AMD EPYC)."]}